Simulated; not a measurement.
{"formula": "Cu3Ga", "space_group": "I4/mmm", "property": "optical response and colour of a metal", "method": {"name": "r²SCAN", "program": "dft", "known_error": "In our tests on 21 metals, its reflectance near 633 nm missed the measured one by 4 percentage points in the median, but by 19 to 28 in copper, TiN and AuAl₂, and in an earlier test by 38 in VN."}, "notes": ["The spectrum is that of independent particles, without local fields or spin–orbit coupling. The free electrons' damping isn't calculated, but taken as 0.1 eV. The transitions between bands are smeared by 0.1 eV, and their lifetimes, which would smooth peaks and dips, are left out.", "A reflectance is a flat surface's at normal incidence, and the colour is that of its mirror reflection in daylight. They and ε are means over polarisations. The film is free-standing and has that mean ε, and the sunlight is AM1.5G. The sphere is far smaller than the wavelength, and a value for a range is a mean over photon energy. The dip is the lowest clear local minimum from 390 to 750 nm, and its place is only rough.", "r²SCAN puts the filled d bands of Cu too high, so any transitions from them begin too low, in a true metal by some tenths of an eV.", "The lowest plasmon is taken as the first energy at which ε₁ rises through zero with an ε₂ under 2, or under 5 if that zero is sharp. The strongest peak of energy loss can lie far higher. Over 8 eV ε₁ often grazes zero, so the plasmon can be many eV wide, and another zero could have counted. Its energy hasn't been tested against measurement."], "caution": "The crystal's structure or ground state is in some doubt; see the notes after the results.", "structure": {"cell": {"a": 3.655, "c": 7.267}, "sites": [["Cu", "2a", 0, 0, 0], ["Cu", "4d", 0, 0.5, 0.25], ["Ga", "2b", 0, 0, 0.5]], "relaxed_in": "r²SCAN", "starting_structure": "a calculated one from the Alexandria database"}, "values": {"unscreened_plasma_energy_of_free_electrons_eV": 9.23, "polarisation_of_plasmon_and_onset": "none, as they are those of the mean ε", "lowest_plasmon_eV": 15.31, "interband_onset_eV": null, "reflectance_percent": {"450 nm": 51, "550 nm": 64, "633 nm": 78, "650 nm": 80}, "permittivity_at_633_nm": {"ε1": -13, "ε2": 7.3}, "dip_in_reflectance": {"wavelength_nm": 430, "reflectance_percent": 51}, "interband_ε2": {"0.5 eV": 12, "0.75 eV": 9.2, "1 eV": 3.2, "1.25 eV": 2.9, "1.5 eV": 4.4, "2 eV": 6.2, "3 eV": 10, "5 eV": 8.0}, "plasmonic_quality_−ε1/ε2_at_633_nm": 1.8, "colour_CIELAB": {"L*": 85, "a*": 6, "b*": 13, "C*": 14}, "sunlight_absorbed_by_an_opaque_piece_percent": 21, "daylight_through_a_10_nm_film_percent": 42, "width_of_hyperbolic_range_eV": 0.0, "absorption_of_a_small_sphere_in_water_um2_per_um3": {"400 to 700 nm": 24, "700 to 1350 nm": 1.6}, "mean_interband_ε2_from_800_to_2500_nm": 5.9}, "ground_state": {"method": "r²SCAN", "program": "dft", "energy_above_hull_meV_per_atom": 7, "magnetic_order": "none"}, "notes_on_the_results": {"notes": ["The DFT code found the electrons' ground state again for the spectrum, with its own PAW datasets, at the structure that an earlier build had relaxed. The spectrum's ε₁ includes, at each photon energy, the part from the empty bands above those that are summed, and from the atoms' cores where their datasets allow that.", "The mean ε₁ first rises through zero at 4.55 eV, but with an ε₂ of 6.3 that is too damped to count as a plasmon. The lowest zero that is sharp, or has little loss, is the plasmon at 15.31 eV.", "Up to 8 eV, the mean ε₂ of the transitions between bands has local peaks of 10 at 3.1 eV and 8.0 at 5.0 eV. It is already over 1 at 0.3 eV, the lowest energy that is looked at, so no onset is given. A clear window, in which it stays under 1 just above the plasmon, is looked for only where the plasmon lies under 5 eV.", "At 633 nm, depending on the polarisation, it reflects 77% across c and 80% along c, a contrast of 3 points.", "Between 0.5 and 5 eV, a small sphere of it in water absorbs with its most prominent peak at 4.08 eV, where its cross-section for each volume is 73 μm² per μm³ and ε is −2.0 + 5.5i for the polarisation that absorbs most. The sphere's plasmon needs ε₁ near −3.5 and a small ε₂.", "From 4.48 eV to 4.88 eV, ε₁ is negative for one polarisation and positive for another. But to count as hyperbolic it has to be larger in size than ε₂ in both, and no such range is 0.05 eV wide. Within that stretch it comes nearest at 4.64 eV, where ε is 0.38 + 6.8i across c and −0.36 + 6.4i along c.", "ε₁ only grazes zero at the plasmon of 15.31 eV, so a small change in ε₁ would remove that crossing. At energies just above the plasmon it stays under 0.01, and it turns negative again at 15.54 eV. Its widest positive stretch after that is from 16.08 eV to the spectrum's end, at 18.49 eV.", "The remaining notes are on the crystal's structure and ground state.", "The crystal lies 7 meV per atom above another structure of this formula, one built by analogy with a form of Cu₃Al, in space group Pmmn."]}, "run_times": {"this_property": ["r²SCAN single point with independent-particle optics (4 atoms, 1,152 k-points, 18 empty bands, k·p interpolation between 288 of the k-points): 20 s on 16 vCPUs (Intel Xeon)."]}}